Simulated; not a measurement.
{"formula": "Ag2Cr2SbS6", "space_group": "C2/m", "property": "refractive index and optical absorption", "method": {"name": "r²SCAN by independent particles, moved to HSE06's gap, without excitons, local fields, phonons or spin–orbit coupling", "program": "dft", "known_error": "We have no test on magnets, and in our tests on 54 other crystals with direct gaps over 1.2 eV, it missed the refractive index measured below the gap by 3% on average."}, "notes": ["In a magnet one shift for all transitions is crude, and those within an ion's own shell, which colour many such crystals, are missing. If p, d or f levels of Sb form a band edge, spin–orbit coupling mixes them, which can brighten a weak or forbidden transition, though not one that parity forbids, and can shrink the spread between polarisations.", "HSE06 can open a false gap in a magnetic chalcogenide, pnictide or intermetallic compound of V, Cr, Fe, Co or Ni that is really a metal, or make a real gap far too wide: in one of our tests three times the measured one.", "The onsets share the error of HSE06's gap. In our tests on 44 magnetic insulators of 3d metals, HSE06 missed the measured gap, mostly an edge of absorption, by 0.7 eV on average, and was usually too wide.", "The remaining notes are on the crystal's structure and ground state.", "r²SCAN can choose the wrong magnetic order, or give one to a crystal that really has none."], "caution": "Some of these results are doubtful; see the notes after them.", "structure": {"cell": {"a": 6.295, "b": 10.868, "c": 7.588, "beta": 105.7}, "sites": [["Ag", "4g", 0, 0.1767, 0], ["Cr", "4h", 0, 0.3398, 0.5], ["Sb", "2c", 0, 0, 0.5], ["S", "4i", 0.4135, 0, 0.6821], ["S", "8j", 0.1228, 0.1801, 0.3216]], "relaxed_in": "r²SCAN", "starting_structure": "a calculated one from the Alexandria database"}, "values": {"refractive_index_at_long_wavelengths": 2.89, "electronic_permittivity": 8.38, "refractive_index_at_589_nm": 3.8, "refractive_index_at_589_nm_by_polarisation": {"perpendicular to the ab plane": 2.98, "along b": 3.9, "along a": 4.4}, "birefringence_at_long_wavelengths": 0.228, "birefringence_at_589_nm": 1.417, "abbe_number": null, "onset_of_direct_absorption_at_1_per_μm_eV": 1.05, "onset_above_band_gap_eV": 0.28, "onset_of_direct_absorption_at_10_per_μm_eV": 2.13, "direct_absorption_at_589_nm_per_μm": 6.1, "efficiency_of_an_ideal_solar_cell_0.5_μm_thick_by_direct_absorption_percent": 13.5}, "ground_state": {"method": "r²SCAN", "program": "dft", "energy_above_hull_meV_per_atom": 49, "magnetic_order": "antiferromagnetic"}, "notes_on_the_results": {"notes": ["Every transition is moved up by 0.33 eV, which makes the least direct gap 1.02 eV, as in HSE06. The band gap in HSE06 is 0.77 eV, and without phonons nothing is absorbed between the two.", "The transition across r²SCAN's least direct gap is forbidden or nearly so: its Kane energy 2|p|²/m is under 0.01 eV. The first transition at that point whose mean Kane energy is 1 eV or more lies 1.32 eV higher.", "Some polarisation reaches 1 per μm at 1.03 eV, and at 2.00 eV all of them do, a spread of 0.98 eV. The first polarisation lies at 9° from c and the last along b, 90° apart. In between, the strongest absorption falls back to 1.0 per μm, at 1.78 eV.", "Up to 8 eV, the mean ε₂, smoothed by 0.1 eV, has peaks of 0.49 at 1.1 eV, 8.3 at 3.1 eV and 10 at 5.1 eV.", "Light of 589 nm lies above the direct gap, so the index there is the real part of a complex one, which we haven't tested and which can change fast with the wavelength. The mean index rises by 0.1214 from 656 to 486 nm, for an Abbe number of 23.2, which doesn't count, since the crystal absorbs at or near those wavelengths.", "Sunlight (AM1.5G) offers 56.1 mA/cm² above the band gap of 0.77 eV, of which a film 500 nm thick on a mirror, with no reflection at its front, absorbs 30.8 by direct transitions. With only the radiative loss of a perfect absorber with that gap, a film's efficiency would be 13.5%.", "The remaining notes are on the crystal's structure and ground state.", "Without a U, the gap in r²SCAN of a compound with moments on an open d shell can be several times too narrow."]}, "run_times": {"this_property": ["HSE06 single point with band energies (22 atoms, 16 k-points, bands at 6 k-points, spin-polarised): 99 s on 16 vCPUs (AMD EPYC).", "PBEsol+U single point, 6 runs (22 atoms, 9 k-points, spin-polarised): 14 to 28 s each on 4 vCPUs (AMD EPYC), summing to 2.0 min.", "PBEsol+U search for the lowest filling of the orbitals (22 atoms, 9 k-points, spin-polarised, light settings): 16 s on 4 vCPUs (AMD EPYC).", "HSE06 single point with band energies (22 atoms, 16 k-points, bands at 6 k-points, spin-polarised): 12 min on 16 vCPUs (AMD EPYC).", "r²SCAN single point with independent-particle optics, 2 runs (22 atoms, 96 k-points, spin-polarised): 39 s (1 k-point for the optics, 52 empty bands) and 22 min (113 empty bands, k·p interpolation between the k-points) on 16 vCPUs (AMD EPYC).", "Together these used 9.9 vCPU-hours."]}}